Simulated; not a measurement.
{"formula": "ScZn", "space_group": "Pm-3m", "property": "relaxed structure and formation energy", "method": {"name": "r²SCAN", "program": "our DFT code", "known_error": "On alloys and other crystals with few anions or none in our tests, it missed measured formation enthalpies by 0.05 eV per atom and volumes by 1.5% on average. Its competing phases and elements may have used any of our builds. Put on one zero, their energies agreed within 0.13 meV per atom in nine of ten, but about one magnetic run in fifty ended in another state."}, "notes": ["A learned potential took the relaxation's first steps, and DFT finished it. No distortion of lower symmetry was looked for, except any that an order of spins or orbitals brings, so the crystal may be unstable against one.", "The hull is built from a list of measured and predicted phases of these elements, in the same method. Most of those were relaxed by a learned potential and then loosely by DFT, which in a few left the potential's cell as it was.", "In our tests the cohesive energies of 22 transition metals missed by 0.4 eV per atom on average, and a compound carries its elements' errors in proportion.", "The states at the Fermi level are averaged over about 0.1 eV.", "The formation energy is relative to hcp Sc (ferromagnetic in r²SCAN, unlike the real metal; the moments lower that metal by about 40 meV per Sc atom) and hcp Zn.", "Our list of phases has no other structure of this formula, so none was compared."], "values": {"formation_energy_eV_per_atom": -0.407, "energy_above_hull_meV_per_atom": 0, "cohesive_energy_eV_per_atom": 3.16, "band_gap_eV": 0.0, "states_at_fermi_level_per_eV_per_atom": 0.75, "unenhanced_sommerfeld_coefficient_mJ_per_K2_per_mol_of_atoms": 1.76, "density_g_per_cm3": 4.96, "volume_Å3_per_atom": 18.47, "magnetic_order": "none", "dimensions_of_bonding": 3, "is_polar": false, "nearest_neighbours_Å": {"Sc–Zn": 2.88}, "neighbours": {"Sc": "8 Zn at 2.88 Å and 6 Sc at 3.33 Å", "Zn": "8 Sc at 2.88 Å and 6 Zn at 3.33 Å"}, "lowest_mixture_of_other_formulas": [{"formula": "ScZn2", "space_group": "P6/mmm", "share_of_atoms": 0.5, "formation_energy_eV_per_atom": -0.407, "structure_is_by_analogy": true}, {"formula": "Sc2Zn", "space_group": "Pnma", "share_of_atoms": 0.5, "formation_energy_eV_per_atom": -0.295, "structure_is_from": "OQMD"}], "energy_above_that_mixture_meV_per_atom": -56}, "measured": ["Measured at an unlisted temperature: a = 3.350 Å (Monatshefte für Chemie 94, 132, 1963; COD 1527719). The relaxed volume is 1.8% smaller.", "Measured: formation enthalpy -83 kJ/mol (298 K, high-temperature direct synthesis calorimetry).", "Measured: formation enthalpy -83 kJ/mol, or -0.4301 eV/atom (298 K, high-temperature direct synthesis calorimetry).", "Measured: volume 18.80 Å³/atom (diffraction)."], "structure": {"cell": {"a": 3.33}, "sites": [["Sc", "1a", 0, 0, 0], ["Zn", "1b", 0.5, 0.5, 0.5]], "relaxed_in": "r²SCAN", "before_relaxation": {"source": "a measured one from the Crystallography Open Database", "space_group": "Pm-3m", "cell": {"a": 3.35}, "sites": [["Sc", "1a", 0, 0, 0], ["Zn", "1b", 0.5, 0.5, 0.5]]}}, "repeats": [{"of": "relaxation and ground state", "report": ["VASP relaxed ScZn again in r²SCAN, from our DFT code's structure but with its own starting spins, with VASP's own PAW files and energies of the elements. Our DFT code's values are in brackets.", "It has space group Pm-3m, with a = 3.331 Å (3.330 Å).", "Formation energy: −0.410 eV per atom (−0.407).", "Volume: 18.48 Å³ per atom (18.47).", "Gap: 0.00 eV (0.00)."], "run_times": {"this_calculation": ["The learned potential PET-OMat, finite-difference Hessian to precondition DFT's relaxation, 2 runs (2 atoms): 8 to 10 s each on 4 vCPUs."]}}], "notes_on_the_results": {"notes": ["The relaxed crystal is itself among the listed phases, one from the Materials Project, and the Materials Project or the COD lists a sample in its space group.", "No lower state came from starting with parallel or opposed spins."]}, "run_times": {"relaxation_and_ground_state": ["Our DFT code, r²SCAN single point, 9 runs: from 2 s (2 atoms, 256 k-points, spin-polarised) to 10 s (4 atoms, 1,024 k-points, spin-polarised, light settings) on 4 vCPUs, summing to 47 s.", "Our DFT code, r²SCAN relaxation, 2 runs (2 atoms): 5 s (2,916 k-points, 5 steps) and 8 s (5,488 k-points, 4 steps) on 4 vCPUs.", "Our DFT code, r²SCAN single point with band energies (2 atoms, 1,372 k-points, bands at 204 k-points): 5 s on 4 vCPUs (Intel Xeon 6975P-C).", "Together these used 4.3 vCPU-minutes."]}}